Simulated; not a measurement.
{"formula": "Ba2AuP3", "space_group": "Fmmm", "property": "Bader charges", "method": {"name": "r²SCAN+rVV10, with Bader's analysis of the density", "program": "our DFT code", "known_error": "In our tests on over 100 crystals, our DFT code's and VASP's mean charges of an element differed by 0.01 e in the median, and by about 0.3 e at most, in perchlorates, where our DFT code's match a calculation with all the electrons."}, "notes": ["Sites are numbered by element in the order of the structure's list, and are given only where an element's atoms differ by 0.05 e or more.", "A Bader charge is not an oxidation state: in a salt it's usually smaller, and in an alloy it also counts how the atoms share the space.", "Our own script averages the atoms' charges, and gives any maximum of the density on a bond between two like atoms of a non-metal or metalloid to those atoms.", "Electrons between the atoms, as in an electride, count as an atom's unless the density has a maximum there.", "The values leave out spin–orbit coupling."], "caution": "The crystal's structure or ground state is in some doubt; see the notes after the results.", "structure": {"cell": {"a": 8.813, "b": 9.539, "c": 15.068}, "sites": [["Ba", "8f", 0.25, 0.25, 0.25], ["Ba", "8g", 0.2135, 0, 0], ["Au", "8i", 0, 0, 0.337], ["P", "8i", 0, 0, 0.1809], ["P", "16m", 0, 0.207, 0.4293]], "relaxed_in": "r²SCAN+rVV10", "starting_structure": "a calculated one from the Alexandria database"}, "values": {"mean_charges_e": {"Ba": 1.37, "Au": -0.56, "P": -0.73}, "charges_of_unlike_sites_e": {"P1": -0.94, "P2": -0.62}, "mean_basin_volumes_Å3": {"Ba": 26.5, "Au": 25.8, "P": 26.5}}, "ground_state": {"method": "r²SCAN+rVV10", "program": "our DFT code", "energy_above_hull_meV_per_atom": 121, "magnetic_order": "antiferromagnetic", "kind_of_order_is_decided_in_this_method": false}, "notes_on_the_results": {"notes": ["The remaining notes are on the crystal's structure and ground state.", "Another structure of this formula, one built by analogy with a form of Ba₂PdP₃, in space group P2_1/c, lies 121 meV per atom below the crystal.", "The magnetic order is undecided, since the lowest states are too close to rank with confidence. Only some starts reach its moments, and DFT often gives such a metal moments that the real one lacks, so this one's may not be real."]}, "run_times": {"this_property": ["Our DFT code, r²SCAN+rVV10 single point with Bader charges (24 atoms, 144 k-points, spin-polarised): 3.8 min on 16 vCPUs (Intel Xeon)."]}}